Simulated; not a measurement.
{"formula": "SnO2", "space_group": "P4_2/mnm", "property": "a dopant's or impurity's charge states, levels and formation energy", "of": {"defect": "Li on Sn's site"}, "series": ["Guests on Sn's site in SnO2 (P4_2/mnm)", "Li on Sn's site in different crystals"], "results": {"r²SCAN": {"method": {"name": "r²SCAN supercell at one k-point, searched from several starting structures in PBEsol, corrected for its size, and set against HSE06's band edges, with the energies of the states that are stable or nearly so from a larger supercell of 144 atoms", "program": "VASP 6.6.1 for the supercells and the alignment of the band edges, and our DFT code for the host's permittivities, gap in HSE06 and competing phases, with our own scripts for the search, the relaxations and the size correction", "known_error": "As it's run here, against 16 measured levels of s and p elements on a site (12 in Si or Ge), this method was 0.09 eV off on average, or 7% of the gap (34% at worst), where guessing mid-gap is 31% off. That passed our mark. It gave no value for 2 more. The tests of the method as it's run here weren't blind: the calculation, and our rules for which values count, were refined after results on those cases had been seen, though nothing was fitted to them. Formation energies were checked only for 8 interstitial 3d metals in Si, and were 0.43 eV (16%) from measured ones on average, and mostly too low.", "formation_energies": "They are VASP's, all raised by 0.05 eV, which is our DFT code's difference from it on single points at a charge of −1, each with its own elements. That is because VASP's PAW files here are lighter."}, "values": {"host_band_gap_in_HSE06_eV": 2.85, "stable_charges": [0, -1, -2, -3], "further_charges_may_be_stable": true, "transition_levels": [{"charges": "0/-1", "above_valence_band_eV": null, "below_conduction_band_eV": null}, {"charges": "-1/-2", "above_valence_band_eV": 1.53, "below_conduction_band_eV": 1.32}, {"charges": "-2/-3", "above_valence_band_eV": 2.14, "below_conduction_band_eV": 0.71}], "formation_energy_with_fermi_level_at_valence_band_top_eV": {"0": null, "-1": 7.67, "-2": 9.2, "-3": 11.35}, "formation_energy_with_fermi_level_in_mid_gap_eV": 6.25, "growth_for_these_energies": {"favours_the_defect": "most", "chemical_potentials_from_elements_at_0_K_eV": {"Li": -2.83, "Sn": -3.41}, "in_equilibrium_with": ["O₂ gas at 1000 K and 1 bar", "solid Li₂SnO₃"]}, "unpaired_electrons": {"-1": 2, "-2": 1, "-3": 0}, "capture_of_a_carrier": {"charge_before": -2, "captures": "hole", "zero_phonon_line_eV": 1.53, "relaxation_energy_eV": null, "mean_phonon_energy_meV": null, "huang_rhys_factor": null, "classical_barrier_to_nonradiative_capture_eV": null, "emission_peak_if_radiative_eV": null, "emission_width_at_300_K_eV": null}}, "bader_charges": {"method": "Bader's partition of r²SCAN's density in our DFT code, on VASP's structures and spins, in units of e. They are usually much smaller than formal charges.", "by_the_cell's_charge": {"−1": {"guest": 0.91, "atom_that_it_replaces": 2.63, "nearest_neighbours": [{"element": "O", "count": 6, "mean_charge": -1.13, "in_the_perfect_crystal": -1.31}]}, "−2": {"guest": 0.91, "atom_that_it_replaces": 2.63, "nearest_neighbours": [{"element": "O", "count": 6, "mean_charge": -1.22, "in_the_perfect_crystal": -1.31}]}, "−3": {"guest": 0.91, "atom_that_it_replaces": 2.63, "nearest_neighbours": [{"element": "O", "count": 6, "mean_charge": -1.31, "in_the_perfect_crystal": -1.31}]}}}, "second_code": {"method": "Our DFT code repeated the stable states in r²SCAN as single points on VASP's structures and spins, with its own PAW files and its own energies of the elements. It then searched each for a lower electronic state, with the spin free and the atoms held. The structures, the band edges, any change in a larger supercell and any hydrogen-like estimate are taken from the first calculation, so those aren't checked.", "levels_above_valence_band": {"(−1/−2)": {"VASP_eV": 1.53, "dft_eV": 1.51, "difference_as_percent_of_the_gap": -0.8}, "(−2/−3)": {"VASP_eV": 2.14, "dft_eV": 2.09, "difference_as_percent_of_the_gap": -1.8}}, "formation_energy_from_the_elements_in_mid_gap": {"VASP_eV": 6.78, "dft_eV": 6.83, "difference_as_percent": 0.8}, "search_by_charge": {"−1": "It found no state more than 0.05 eV lower.", "−2": "It found no state more than 0.05 eV lower.", "−3": "It found no state more than 0.05 eV lower."}}, "g0w0": {"method": "Our DFT code ran G₀W₀ from r²SCAN, without spin–orbit coupling, on the host's own cell, with a k-mesh of 5×3×3, and on the defect's closed shells, with the supercell's 72 sites and one k-point. A closed shell's quasiparticle gives the level with the atoms held, and our own code corrects that for the cell's size, taking its charge as a point. VASP's energy of the relaxation that follows is added where an electron leaves, and subtracted where one arrives. A level that takes several electrons at once is the mean of its steps. These levels weren't converged in the cell's size or checked against measurements, and a d or f level can depend strongly on the functional from which G₀W₀ starts.", "host's_gap_eV": 3.28, "levels": {"(−2/−3)": {"r²SCAN's_level_as_percent_of_HSE06's_gap": 75, "G₀W₀'s_level_above_its_valence_band_eV": 1.84, "as_percent_of_its_gap": 56, "steps": [{"from_charge": -3, "to_charge": -2, "G₀W₀'s_level_with_the_atoms_held_eV": 1.39, "r²SCAN's_relaxation_energy_eV": 0.34, "change_in_a_larger_supercell_eV": 0.11}]}}}}, "HSE06": {"method": {"name": "HSE06 supercell at one k-point, with the atoms relaxed from where r²SCAN left them after a search in PBEsol, and corrected for its size, with r²SCAN's changes of energy in a larger supercell of 144 atoms", "program": "Our DFT code, after the semilocal runs in VASP 6.6.1, with our own scripts for the search, the relaxations and the size correction", "known_error": "As it's run here, against 18 measured levels of s and p elements on a site (13 in Si or Ge), this method was 0.08 eV off on average, or 9% of the gap (36% at worst), and mostly too high, where guessing mid-gap is 32% off. That passed our mark. The tests of the method as it's run here weren't blind: the calculation, and our rules for which values count, were refined after results on those cases had been seen, though nothing was fitted to them."}, "values": {"host_band_gap_eV": 2.86, "stable_charges": [0, -1, -2, -3], "further_charges_may_be_stable": true, "transition_levels": [{"charges": "0/-1", "above_valence_band_eV": null, "below_conduction_band_eV": null}, {"charges": "-1/-2", "above_valence_band_eV": 1.54, "below_conduction_band_eV": 1.32}, {"charges": "-2/-3", "above_valence_band_eV": 1.85, "below_conduction_band_eV": 1.01}], "capture_of_a_carrier": {"charge_before": -2, "captures": "hole", "zero_phonon_line_eV": 1.54, "relaxation_energy_eV": 0.86, "mean_phonon_energy_meV": null, "huang_rhys_factor": null, "classical_barrier_to_nonradiative_capture_eV": 0.14, "emission_peak_if_radiative_eV": 0.68, "emission_width_at_300_K_eV": null}}}, "DD-RSH-CAM": {"method": {"name": "DD-RSH-CAM supercell at one k-point, with the atoms relaxed from where r²SCAN left them after a search in PBEsol, and corrected for its size, with r²SCAN's changes of energy in a larger supercell of 144 atoms", "program": "Our DFT code, after the semilocal runs in VASP 6.6.1, with our own scripts for the search, the relaxations and the size correction", "known_error": "As it's run here, against 16 measured levels of s and p elements on a site (13 in Si or Ge), this method was 0.10 eV off on average, or 10% of the gap (42% at worst), and mostly too high, where guessing mid-gap is 31% off. That passed our mark. It gave no value for 2 more. The tests of the method as it's run here weren't blind: the calculation, and our rules for which values count, were refined after results on those cases had been seen, though nothing was fitted to them."}, "values": {"host_band_gap_eV": 4.14, "stable_charges": [0, -1, -2, -3], "further_charges_may_be_stable": true, "transition_levels": [{"charges": "0/-1", "above_valence_band_eV": null, "below_conduction_band_eV": null}, {"charges": "-1/-2", "above_valence_band_eV": 2.79, "below_conduction_band_eV": 1.35}, {"charges": "-2/-3", "above_valence_band_eV": 3.22, "below_conduction_band_eV": 0.93}], "capture_of_a_carrier": {"charge_before": -2, "captures": "hole", "zero_phonon_line_eV": 2.79, "relaxation_energy_eV": 1.3, "mean_phonon_energy_meV": 55, "huang_rhys_factor": 23.5, "classical_barrier_to_nonradiative_capture_eV": 0.43, "emission_peak_if_radiative_eV": 1.5, "emission_width_at_300_K_eV": 0.71}}}}, "agreement": "The functionals r²SCAN, HSE06 and DD-RSH-CAM agree that this defect can turn negative (an acceptor level), and that it is stable at a charge of 0, −1, −2 and −3. A level counts here however deep it is, and needn't dope the crystal. Further charges may be stable in each. Of the levels that can be compared, (−1/−2) differs most: r²SCAN, HSE06 and DD-RSH-CAM put it 54%, 54% and 67% of the way up their gaps, and differ by 13% of the gap. Levels that aren't settled in r²SCAN, HSE06 and DD-RSH-CAM are left out of this comparison, and may differ more. These results aren't independent: the hybrids start from r²SCAN's structures and spins, or from each other's, and try no other charge, and r²SCAN takes HSE06's band edges.", "formation_energy_from_the_elements_in_mid_gap": {"about": "The guest comes from its element at 0 K, and any atom that it replaces returns to its own, so no compound limits their chemical potentials. The Fermi level is in the middle of HSE06's gap, and each method has its own lowest charge there. The elements have r²SCAN's structures and magnetic orders in each method, but for weak moments and moves worth under 0.05 eV, and any change that r²SCAN found in a larger supercell is added in each. Unless it's noted otherwise, the r²SCAN and rev-vdW-DF2 values are VASP's, shifted by our DFT code's difference from it on single points in r²SCAN. The HSE06 value comes from the same code and supercells as its levels, with no dispersion forces. The rev-vdW-DF2 value comes from single points in VASP on r²SCAN's structures and spins, at each charge within 0.5 eV of the lowest in r²SCAN. HSE06's and rev-vdW-DF2's formation energies haven't been checked against measurements.", "r²SCAN": {"program": "VASP, shifted towards our DFT code", "charge": -1, "energy_eV": 6.83}, "HSE06": {"no_value": "It isn't settled in this method."}, "rev-vdW-DF2": {"program": "VASP, shifted towards our DFT code", "charge": -1, "energy_eV": 5.97}, "agreement": {"on_the_sign": "they agree", "spread_eV": 0.86, "spread_as_percent_of_the_mean_size": 13}}, "explaining_quantities": {"about": "These are for the first supercell, and the charges that came out stable, except those whose energy is only an estimate. Each functional relaxes from the last one's structure, and stops once it's predicted to gain under 8 meV more (16 in r²SCAN, after its first step), so distances may be a few hundredths of an Å off its own minimum, or still the last one's. One k-point can split bonds that should be equal, by as much as 6% for a soft centre in a narrow gap, and so a splitting of that size doesn't show a real distortion. A guest's move off its site may be false too. Orbitals are Kohn–Sham ones at the supercell's one k-point, which misses the band edges, and count from that functional's own valence-band top with no correction for the cell's charge, so they aren't transition levels. The nearest atoms needn't all be bonded.", "host_band_edges_on_r²SCAN's_structure_with_the_mean_potentials_aligned": {"r²SCAN": {"valence_band_top_eV": 0.0, "conduction_band_bottom_eV": 1.8}, "HSE06": {"valence_band_top_eV": -0.92, "conduction_band_bottom_eV": 1.93}}, "host_static_permittivity_in_r²SCAN_principal_values": [9.6, 12.0, 12.0], "r²SCAN": {"moments_and_shares": "within VASP's atomic spheres", "nearest_atoms_of_the_replaced_atom_Å": {"O": [2.06, 2.06, 2.07, 2.07, 2.07, 2.07]}, "by_charge": {"-1": {"nearest_atoms_Å": {"O": [2.05, 2.07, 2.09, 2.1, 2.11, 2.12]}, "guest_off_its_site_Å": 0.01, "largest_move_of_a_host_atom_Å": 0.04, "the_cell's_moment_μB": 2, "moment_on_the_guest_μB": -0.01, "highest_filled_orbital": {"eV": 0.16, "percent_on_the_guest": 0}, "lowest_empty_orbital": {"eV": 0.19, "percent_on_the_guest": 0}}, "-2": {"nearest_atoms_Å": {"O": [2.05, 2.07, 2.11, 2.11, 2.12, 2.12]}, "guest_off_its_site_Å": 0.01, "largest_move_of_a_host_atom_Å": 0.05, "the_cell's_moment_μB": 1, "moment_on_the_guest_μB": 0.0, "highest_filled_orbital": {"eV": 0.24, "percent_on_the_guest": 0}, "lowest_empty_orbital": {"eV": 0.49, "percent_on_the_guest": 0}}, "-3": {"nearest_atoms_Å": {"O": [2.07, 2.09, 2.12, 2.13, 2.14, 2.15]}, "guest_off_its_site_Å": 0.02, "largest_move_of_a_host_atom_Å": 0.07, "the_cell's_moment_μB": 0, "highest_filled_orbital": {"eV": 0.51, "percent_on_the_guest": 0}, "lowest_empty_orbital": {"eV": 3.02, "percent_on_the_guest": 0}}}}, "HSE06": {"moments_and_shares": "Hirshfeld's and Voronoi's, in our DFT code", "nearest_atoms_of_the_replaced_atom_Å": {"O": [2.06, 2.06, 2.06, 2.06, 2.06, 2.06]}, "by_charge": {"-1": {"nearest_atoms_Å": {"O": [2.09, 2.1, 2.12, 2.13, 2.13, 2.13]}, "guest_off_its_site_Å": 0.01, "largest_move_of_a_host_atom_Å": 0.13, "the_cell's_moment_μB": 2, "moment_on_the_guest_μB": 0.01, "highest_filled_orbital": {"eV": 0.19, "percent_on_the_guest": 0}, "lowest_empty_orbital": {"eV": 2.16, "percent_on_the_guest": 0}}, "-2": {"nearest_atoms_Å": {"O": [2.03, 2.09, 2.1, 2.12, 2.17, 2.27]}, "guest_off_its_site_Å": 0.13, "largest_move_of_a_host_atom_Å": 0.13, "the_cell's_moment_μB": 1, "moment_on_the_guest_μB": 0.0, "highest_filled_orbital": {"eV": 0.37, "percent_on_the_guest": 0}, "lowest_empty_orbital": {"eV": 2.33, "percent_on_the_guest": 0}}, "-3": {"nearest_atoms_Å": {"O": [2.1, 2.12, 2.15, 2.16, 2.17, 2.17]}, "guest_off_its_site_Å": 0.01, "largest_move_of_a_host_atom_Å": 0.1, "the_cell's_moment_μB": 0, "highest_filled_orbital": {"eV": 0.42, "percent_on_the_guest": 0}, "lowest_empty_orbital": {"eV": 4.1, "percent_on_the_guest": 0}}}}, "DD-RSH-CAM": {"moments_and_shares": "Hirshfeld's and Voronoi's, in our DFT code", "nearest_atoms_of_the_replaced_atom_Å": {"O": [2.06, 2.06, 2.06, 2.06, 2.07, 2.07]}, "by_charge": {"-1": {"nearest_atoms_Å": {"O": [2.11, 2.13, 2.14, 2.15, 2.15, 2.16]}, "guest_off_its_site_Å": 0.01, "largest_move_of_a_host_atom_Å": 0.13, "the_cell's_moment_μB": 2, "moment_on_the_guest_μB": 0.01, "highest_filled_orbital": {"eV": 0.25, "percent_on_the_guest": 0}, "lowest_empty_orbital": {"eV": 4.51, "percent_on_the_guest": 1}}, "-2": {"nearest_atoms_Å": {"O": [2.04, 2.13, 2.14, 2.15, 2.2, 2.3]}, "guest_off_its_site_Å": 0.15, "largest_move_of_a_host_atom_Å": 0.13, "the_cell's_moment_μB": 1, "moment_on_the_guest_μB": 0.0, "highest_filled_orbital": {"eV": 0.36, "percent_on_the_guest": 0}, "lowest_empty_orbital": {"eV": 4.56, "percent_on_the_guest": 0}}, "-3": {"nearest_atoms_Å": {"O": [2.14, 2.16, 2.18, 2.19, 2.2, 2.21]}, "guest_off_its_site_Å": 0.01, "largest_move_of_a_host_atom_Å": 0.14, "the_cell's_moment_μB": 0, "highest_filled_orbital": {"eV": 0.48, "percent_on_the_guest": 0}, "lowest_empty_orbital": {"eV": 5.47, "percent_on_the_guest": 0}}}}}, "structure": {"host": {"relaxed_in": "r²SCAN", "relaxed_by": "our DFT code", "cell": {"a": 4.759, "c": 3.201}, "sites": [["Sn", "2a", 0, 0, 0], ["O", "4f", 0.3059, 0.3059, 0]], "starting_structure": "a measured one from the Crystallography Open Database"}, "defect_in_r²SCAN": {"supercell_vectors_Å": [[9.519, 0.0, 0.0], [0.0, 9.519, 0.0], [0.0, 0.0, 9.603]], "the_16_nearest_atoms_from_the_guest_by_charge_Å": {"-1": [["O", 1.45, 1.44, -0.01], ["O", -1.46, -1.46, -0.01], ["O", -0.94, 0.93, 1.62], ["O", 0.94, -0.95, 1.62], ["O", -0.94, 0.93, -1.64], ["O", 0.94, -0.95, -1.64], ["Sn", 0.0, -0.01, 3.17], ["Sn", -0.01, -0.01, -3.18], ["O", -1.48, 3.32, -0.01], ["O", -3.33, 1.46, -0.01], ["O", 3.33, -1.48, -0.01], ["O", 1.47, -3.34, -0.01], ["Sn", 2.36, 2.35, 1.57], ["Sn", 2.36, 2.35, -1.59], ["Sn", -2.36, -2.37, 1.57], ["Sn", -2.36, -2.37, -1.59]], "-2": [["O", 1.45, 1.45, -0.01], ["O", -1.46, -1.46, -0.01], ["O", -0.95, 0.93, 1.64], ["O", 0.94, -0.95, 1.64], ["O", -0.95, 0.94, -1.65], ["O", 0.94, -0.95, -1.65], ["Sn", 0.0, -0.01, 3.14], ["Sn", 0.0, -0.01, -3.16], ["O", -1.48, 3.33, -0.01], ["O", -3.35, 1.47, -0.01], ["O", 3.34, -1.49, -0.01], ["O", 1.48, -3.35, -0.01], ["Sn", 2.35, 2.34, 1.57], ["Sn", 2.35, 2.34, -1.58], ["Sn", -2.35, -2.36, 1.57], ["Sn", -2.36, 2.35, 1.59]], "-3": [["O", 1.47, 1.46, -0.01], ["O", -1.47, -1.48, -0.01], ["O", -0.95, 0.94, 1.65], ["O", 0.95, -0.96, 1.65], ["O", -0.95, 0.94, -1.67], ["O", 0.95, -0.96, -1.67], ["Sn", 0.0, -0.01, 3.13], ["Sn", 0.0, -0.01, -3.14], ["Sn", 2.33, 2.33, 1.56], ["Sn", 2.33, 2.33, -1.58], ["O", -1.49, 3.34, -0.01], ["Sn", -2.34, -2.35, 1.56], ["O", -3.36, 1.48, -0.01], ["Sn", -2.35, 2.33, 1.59], ["O", 3.35, -1.5, -0.01], ["Sn", -2.34, -2.35, -1.58]]}}}, "notes": {"on all the methods": ["Charges from −1 to −3 were calculated, in a supercell of 72 atoms whose images lie 9.5 Å apart. There, at one mean-value k-point, away from Γ, VASP relaxed 23 defect structures with PBEsol, and then, with r²SCAN, the best at each charge that the defect held. A relaxation stops, often at its first step in the second functional, once it is predicted to gain under 4 meV more in the first or 8 meV in the second (16 after its first step), and that gain is counted. One that runs out of steps may have up to 50 meV left. The size correction (after Kumagai and Oba) uses a static permittivity of 9.6 to 12.0 by axis. Of the structures in PBEsol, 12 began from random distortions, at charges of −1, −2 and −3. Where PBEsol left other forms near the best there, the lowest few were relaxed in r²SCAN too. That stage found no clearly lower state that is counted.", "Only the nearest neighbours are listed, so longer bonds may be left out.", "Every value leaves out spin–orbit coupling, which in r²SCAN hardly changes the host's gap.", "The host was relaxed with its symmetry kept. On a coarser k-mesh that both codes took, VASP's gap with the supercell's PAW files differs from our DFT code's in HSE06 by −0.016 eV (−0.5%), and in DD-RSH-CAM by −0.038 eV (−0.9%).", "DD-RSH-CAM's share of exact exchange comes from the electronic permittivity in r²SCAN, and wasn't made self-consistent. Fitted to the screening in the random-phase approximation on r²SCAN's bands, its inverse range is 1.46 Å⁻¹.", "The search can still miss a lower structure. In 91 settled defects of a random sample, twelve further random starting structures at each charge that they held lowered the least energy at some Fermi level by over 0.1 eV in 11, in r²SCAN's first supercell. The median of those falls was 0.4 eV (17% of the gap), and the largest 1.9 eV. Counting unstable charges too, 27 of 424 states fell by over 0.1 eV. This record's values include no such further random structures.", "To scale any error here, 0.1 eV is 3.5% of this crystal's gap in HSE06. The tests and other runs of ours that the methods' notes cite mostly used earlier builds of the programs."], "on r²SCAN": ["Aligned by the mean electrostatic potential, HSE06's valence-band top lies 0.92 eV below r²SCAN's, and its conduction-band bottom 0.13 eV above r²SCAN's, whose gap is 1.80 eV with the supercell's settings. Unless it is said below, a deep level stays put while those edges move, so its depth changes by that edge's shift.", "With r²SCAN, VASP also relaxed the states that are stable or nearly so in a larger supercell, of 144 atoms whose images lie 13.5 Å apart, and corrected them likewise. That changed their energies by −0.03 eV at −1, +0.03 eV at −2, +0.11 eV at −2 with the hole trapped and +0.14 eV at −3. The results include those changes, while the structures and the relaxation that follows a capture are the first cell's. Any other charge takes the change of the nearest one that was repeated without a trapped carrier. Counting from the valence-band top, the first cell alone gave (0/−1) not settled; (−1/−2) unsettled at 1.42 eV; (−2/−3) at 2.08 eV. A still larger cell might move (−1/−2) by up to as much again, either way.", "The level (0/−1) isn't given: a further hole may well be held like the one before it, but this method can't show how deeply. It isn't known whether the defect can turn positive.", "At a charge of −3, it has 6 O at 2.07 to 2.15 Å, where Sn had 6 O at 2.06 Å. At a charge of −2, with one unpaired electron and 83% of the atoms' spin on six O, it has 6 O at 2.05 to 2.12 Å, where Sn had 6 O at 2.06 Å. At a charge of −1, with two unpaired electrons and 80% of the atoms' spin on six O, it has 6 O at 2.05 to 2.12 Å, where Sn had 6 O at 2.06 Å.", "At a charge of −2 the defect can capture a hole from the valence-band top, which frees 1.53 eV. The atoms then move, by 0.8 amu^½ Å in mass-weighted distance. Any error in HSE06's gap passes into these energies. With the atoms held, the captured hole's level lies near its band as the supercell's own run has that, which needn't be at the edge from which these energies count. So it may be mixed with that band's states, which would weaken the forces, and the relaxation energy, the phonons' energy, the Huang–Rhys factor, the barrier and any emission aren't settled. The hole is taken from its band's edge, though by this method it first traps itself in this crystal, by 0.19 eV, which would lower the zero-phonon line by as much. In our tests of an earlier version of this method in GaN, emission peaks were 0.15 to 0.9 eV too low, or 4 to 26% of its gap.", "These numbers aren't settled, and are only for information. With the Fermi level at the valence-band top, the formation energy came out at 7.50 eV or less at a charge of 0. A bound isn't a run's energy, but that of the next charge with a weakly bound carrier added.", "O₂ is taken as no richer than at 1000 K and 1 bar, and all else is at 0 K.", "The size correction reaches 2.4 eV in the first supercell, so the energy at a charge of −3 is less sure. HSE06 often makes so wide a gap too narrow, by a few tenths of an eV or, in the widest, by over 2 eV, so levels may lie further from one edge or both than is given, and one just inside the true gap may be missed. The edges' error also passes into the formation energies of charged states, and of those with a shallow or localised carrier.", "The chemical potentials rest on energies at 0 K in r²SCAN, by our DFT code, of the elements, the host and any competing phases, each relaxed within its symmetry and searched for lower magnetic states in small cells. Those phases were picked from lists of known and predicted crystals by earlier calculations and learned potentials' estimates, so one may have been missed. Unmeasured cells that seem to be only the host with a little of the guest weren't counted.", "Between the charges −1 and −2 this Li's Bader charge changes by only 0.01 e, so the carriers that make that difference probably lie mostly on the host's atoms.", "Between the charges −2 and −3 this Li's Bader charge changes by only 0.01 e, so the carriers that make that difference probably lie mostly on the host's atoms."], "on HSE06": ["Our DFT code then relaxed the perfect cell and five of the defect's structures in HSE06, on the same lattice. The perfect cell's atoms hardly moved. The valence-band top and the gap of 2.86 eV are HSE06's by our DFT code for the crystal's own cell, whose atoms were relaxed likewise, but on a k-mesh and with its symmetry kept. That widened the gap by 0.01 eV.", "At each structure's end our DFT code searched for a lower electronic state, with the net spin free. The atoms were held in that search, so it can miss a state that is lower only once they have moved. For the states that count it found none more than 0.03 eV lower.", "With r²SCAN, VASP also relaxed the states that are stable or nearly so in a larger supercell, of 144 atoms whose images lie 13.5 Å apart, and corrected them likewise. That changed their energies by −0.03 eV at −1, +0.03 eV at −2 and +0.14 eV at −3. HSE06 wasn't run in that cell, and its energies at those charges are given the same changes. A still larger cell might move a level by up to as much again, either way. Any other charge takes the change of the nearest one that was repeated without a trapped carrier. Where its own hole is spread and not trapped, that state takes the change of the one without it.", "As the Fermi level rises through the gap, the defect's charge goes from 0 to −1, then −2, then −3. (0/−1) isn't settled: at a charge of 0, a further hole may well be held like the one before it, but this method can't show by how much. (−1/−2) lies 1.54 eV above the valence-band top and 1.32 eV below the conduction-band bottom. (−2/−3) lies 1.85 eV above the valence-band top and 1.01 eV below the conduction-band bottom. It isn't known whether the defect can turn positive.", "Counting from the valence-band top, the study from r²SCAN's energies, in HSE06's gap of 2.85 eV on r²SCAN's structure, has (0/−1) not settled; (−1/−2) at 1.53 eV; (−2/−3) at 2.14 eV.", "At a charge of −3, it has 6 O at 2.10 to 2.17 Å, where Sn had 6 O at 2.06 Å. At a charge of −2, with one unpaired electron and 87% of the atoms' spin on one O, it has 6 O at 2.03 to 2.27 Å, where Sn had 6 O at 2.06 Å. At a charge of −1, with two unpaired electrons and 86% of the atoms' spin on two O, it has 6 O at 2.09 to 2.13 Å, where Sn had 6 O at 2.06 Å.", "The defect's own relaxation in HSE06 gained 0.65 eV at −1, 0.04 eV at −2 and 0.03 eV at −3.", "At a charge of −2 the defect can capture a hole from the valence-band top, which frees 1.54 eV. The atoms then move, by 5.0 amu^½ Å in mass-weighted distance, and give 0.86 eV to phonons, so the emission peaks at 0.68 eV. Of that relaxation, 0.27 eV is the correction for the cell's size, mostly for the ions' polarisation beyond it. The motion and its forces are only those within the cell. The two states' parabolas cross 0.14 eV up, which is the classical barrier to capture without light. Any error in HSE06's gap passes into these energies. With the atoms held, the captured hole's level lies near its band as the supercell's own run has that, which needn't be at the edge from which these energies count. So it may be mixed with that band's states, which would weaken the forces, and the phonons' energy, the Huang–Rhys factor and any emission's width aren't settled. This hybrid's light, as it's calculated here, wasn't checked against measurement.", "HSE06 often makes so wide a gap too narrow, by a few tenths of an eV or, in the widest, by over 2 eV, so levels may lie further from one edge or both than is given, and one just inside the true gap may be missed.", "The search can miss holes that are trapped on separate anions, and the hybrid was given a further start for them only where its notes say so, on one choice of atoms. So a state with several holes may lie lower than any here, by some tenths of an eV or more, which would move or add levels on the valence band's side."], "on DD-RSH-CAM": ["Our DFT code then relaxed the perfect cell and five of the defect's structures in DD-RSH-CAM, on the same lattice. The perfect cell's atoms moved by up to 0.01 Å, which gained 0.02 eV, and the defect's structures were given the same moves beforehand. The valence-band top and the gap of 4.14 eV are DD-RSH-CAM's by our DFT code for the crystal's own cell, whose atoms were relaxed likewise, but on a k-mesh and with its symmetry kept. That widened the gap by 0.02 eV. DD-RSH-CAM's share of exact exchange falls from 100% at short range to 24% at long range, which is the inverse of the crystal's electronic permittivity, and is half way between at 0.3 Å.", "At each structure's end our DFT code searched for a lower electronic state, with the net spin free. The atoms were held in that search, so it can miss a state that is lower only once they have moved. For the states that count it found none more than 0.03 eV lower.", "With r²SCAN, VASP also relaxed the states that are stable or nearly so in a larger supercell, of 144 atoms whose images lie 13.5 Å apart, and corrected them likewise. That changed their energies by −0.03 eV at −1, +0.03 eV at −2 and +0.14 eV at −3. DD-RSH-CAM wasn't run in that cell, and its energies at those charges are given the same changes. A still larger cell might move a level by up to as much again, either way. Any other charge takes the change of the nearest one that was repeated without a trapped carrier. Where its own hole is spread and not trapped, that state takes the change of the one without it.", "As the Fermi level rises through the gap, the defect's charge goes from 0 to −1, then −2, then −3. (0/−1) isn't settled: at a charge of 0, a further hole may well be held like the one before it, but this method can't show by how much. (−1/−2) lies 2.79 eV above the valence-band top and 1.35 eV below the conduction-band bottom. (−2/−3) lies 3.22 eV above the valence-band top and 0.93 eV below the conduction-band bottom. It isn't known whether the defect can turn positive.", "Counting from the valence-band top, the study from r²SCAN's energies, in HSE06's gap of 2.9 eV, has (0/−1) not settled; (−1/−2) at 1.53 eV; (−2/−3) at 2.14 eV. That puts (−1/−2) 1.32 eV and (−2/−3) 0.71 eV below HSE06's conduction-band bottom.", "At a charge of −3, it has 6 O at 2.14 to 2.21 Å, where Sn had 6 O at 2.06 Å. At a charge of −2, with one unpaired electron and 91% of the atoms' spin on one O, it has 6 O at 2.04 to 2.30 Å, where Sn had 6 O at 2.06 Å. At a charge of −1, with two unpaired electrons and 91% of the atoms' spin on two O, it has 6 O at 2.11 to 2.16 Å, where Sn had 6 O at 2.06 Å.", "The defect's own relaxation in DD-RSH-CAM gained 1.04 eV at −1, 0.12 eV at −2 and 0.12 eV at −3.", "At a charge of −2 the defect can capture a hole from the valence-band top, which frees 2.79 eV. The atoms then move, by 5.2 amu^½ Å in mass-weighted distance, and give 1.30 eV to phonons, so the emission peaks at 1.50 eV. Of that relaxation, 0.26 eV is the correction for the cell's size, mostly for the ions' polarisation beyond it. The motion and its forces are only those within the cell. By the forces that set off that motion, the phonons' mean energy is 55 meV, and so the Huang–Rhys factor is 23. That makes the band 0.63 eV wide at half its height in the cold, and 0.71 eV at 300 K. The two states' parabolas cross 0.43 eV up, which is the classical barrier to capture without light. Any error in DD-RSH-CAM's gap passes into these energies. Stiff modes rule the phonons' mean energy, so the Huang–Rhys factor is a lower bound. This hybrid's light, as it's calculated here, wasn't checked against measurement.", "In our tests on oxides of Zn, Cd or main-group metals, DD-RSH-CAM's gap was usually wider than the measured one, in nine of them by 0.7 eV on average. So this gap may be too wide, and levels may lie nearer one edge or both than is given.", "The search can miss holes that are trapped on separate anions, and the hybrid was given a further start for them only where its notes say so, on one choice of atoms. So a state with several holes may lie lower than any here, by some tenths of an eV or more, which would move or add levels on the valence band's side."]}, "run_times": ["HSE06 single point, with a search for lower states, in our DFT code, 2 runs (72 atoms): 282 to 703 s each on 8 vCPUs (AMD EPYC).", "HSE06 relaxation, with a search for lower states, in our DFT code, 2 runs (72 atoms): 135 to 885 s each on 8 vCPUs (AMD EPYC).", "HSE06 band edges of the host in our DFT code (6 atoms): 7 s on 16 vCPUs (AMD EPYC).", "HSE06 relaxation of the host's own cell in our DFT code (6 atoms): 16 s on 8 vCPUs (AMD EPYC).", "HSE06 band edges of the host in our DFT code (6 atoms): 15 s on 8 vCPUs (AMD EPYC).", "HSE06 relaxation, with a search for lower states, in our DFT code, 5 runs (72 atoms): 19 to 55 s each on one H200.", "DD-RSH-CAM single point, with a search for lower states, in our DFT code, 2 runs (72 atoms): 334 to 1,767 s each on 8 vCPUs (AMD EPYC).", "DD-RSH-CAM relaxation, with a search for lower states, in our DFT code, 2 runs (72 atoms): 217 to 1,632 s each on 8 vCPUs (AMD EPYC, Intel Xeon).", "DD-RSH-CAM band edges of the host in our DFT code (6 atoms): 11 s on 16 vCPUs (AMD EPYC).", "DD-RSH-CAM relaxation of the host's own cell in our DFT code (6 atoms): 16 s on 8 vCPUs (AMD EPYC).", "DD-RSH-CAM band edges of the host in our DFT code (6 atoms): 15 s on 8 vCPUs (AMD EPYC).", "DD-RSH-CAM relaxation, with a search for lower states, in our DFT code, 5 runs (72 atoms): 22 to 90 s each on one H200.", "HSE06 single point of a reference in our DFT code, 2 runs (1 to 2 atoms): 10 to 22 s each on 8 vCPUs (AMD EPYC).", "r²SCAN single point, with a search for lower states, in our DFT code, 4 runs (72 atoms): 32 to 227 s each on 8 vCPUs (AMD EPYC, Intel Xeon).", "r²SCAN single point of a reference in our DFT code, 2 runs (1 to 2 atoms): 3 s each on 8 vCPUs (AMD EPYC).", "G₀W₀ of the host in our DFT code (6 atoms): 6 s on 16 vCPUs (AMD EPYC).", "G₀W₀ of a doped supercell in our DFT code (72 atoms): 83 s on 16 vCPUs (AMD EPYC)."]}